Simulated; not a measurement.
{"material": "I4/mmm TiAl₃(112) on Fm-3m Cu(110)", "family": "joints between two conductors", "design": {"substrate": "Cu", "film": "TiAl3", "fit": 1}, "method": "One abrupt interface between two stoichiometric slabs in vacuum, at 0 K, with the film strained to the substrate. Each crystal was relaxed beforehand in r²SCAN+rVV10 in VASP. The learned potential PET-MAD ranked its faces and endings, and with D3 chose the arrangement, and but for a ferromagnet set the film's thinning and inner displacements and each slab's far face, which DFT holds as they are. r²SCAN+rVV10 in our DFT code (PAW, 480 eV, dipole correction) relaxed up to 6 Å on each side of the interface, and the same atoms of each slab alone, for up to three pairs of endings. The values are those of the pair with the highest work of separation less what its two cuts cost in the potential.", "check_against_measurements": {"summary": "The works were compared with published values for 30 pairs. The 6 pairs of solid elements, whose values rest on estimated surface energies, were 0.27 J/m² off (root mean square), but the 24 of a metal on a carbide, nitride or boride, mostly measured as liquid drops and then raised by 28% (the median by which the solid metals' calculated surface energies exceed their liquids' measured surface tensions), were 1.3 J/m² too high on average, and their differences hardly beat predicting none (1.15 against 1.26 J/m²). The work functions of 41 faces, nearly all of elements, were 0.31 eV off, and 0.11 eV too low on average. Works between other compounds, and the distance, are unchecked. About a fifth of the library was added after this comparison: most of its magnets, ordered alloys and semimetals, every crystal of over 24 atoms, and those with Pr, Nd or a noble gas.", "properties": {"work of separation": {"bar": "missed, with an error in a change of 1.18 J/m², against a bar of 0.45 and 1.44 for predicting no change", "least_change_taken_as_resolved": "1.45 J/m²"}, "contact potential": {"bar": "missed, with an error in a change of 0.41 eV, against a bar of 0.30 and 0.82 for predicting no change", "least_change_taken_as_resolved": "0.45 eV"}}}, "warnings": ["Nothing tests whether the two crystals would react, or whether this interface could be grown. Other faces, endings or oxygen contents can give very different values."], "substrate": {"formula": "Cu", "space_group": "Fm-3m", "lattice_lengths_A": [3.569, 3.569, 3.569], "face": "(110)", "cells_in_the_ending": 1, "outer_planes_before_relaxing": "Cu, Cu at 1.3 Å, Cu at 2.5 Å", "bare_work_function_eV": 4.56}, "film": {"formula": "TiAl3", "space_group": "I4/mmm", "lattice_lengths_A": [3.816, 3.816, 8.548], "face": "(112)", "cells_in_the_ending": 1, "outer_planes_before_relaxing": "TiAl₃, TiAl₃ at 2.3 Å", "bare_work_function_eV": 4.24}, "fit": "2 cells of TiAl₃(112) on 6 of Cu(110), with [11-1] along [1-10], in 54.1 Å² and 108 atoms; the film is strained by −0.1% and −0.8% in the plane and +0.2% along its normal", "values": {"work_of_separation_J_per_m2": 3.3, "shortest_distance_across_A": 2.36, "contact_potential_eV": -0.31}, "standard_errors": {}, "definitions": {"work_of_separation_J_per_m2": "The energy to part the interface into two relaxed slabs, with the film still strained.", "shortest_distance_across_A": "The shortest distance between an atom of the substrate and one of the film.", "contact_potential_eV": "The film's work function less the substrate's, on the bare faces that join."}, "search": ["the learned potential PET-MAD, with D3's dispersion, relaxed 32 placings, and has a work of separation of 3.60 J/m² for this one", "TiAl₃ ends, before relaxing and in one cell of its face, in TiAl₃, TiAl₃ at 2.3 Å"], "other_endings": [], "bonding": "shortest distance across 2.36 Å (Al–Cu, the film's atom first); contacts within 1.17 times their covalent radii and 0.7 Å of both atoms' shortest: Al–Cu 29.6 per nm² at 2.36–2.84 Å, Ti–Cu 9.3 per nm² at 2.53–3.17 Å", "structure": {"cell_A": [[5.048, 0.0, 0.0], [0.0, 10.708, 0.0], [0.0, 0.0, 38.4]], "symbols": "Cu Cu Cu Cu Cu Cu Cu Cu Cu Cu Cu Cu Cu Cu Cu Cu Cu Cu Cu Cu Cu Cu Cu Cu Cu Cu Cu Cu Cu Cu Cu Cu Cu Cu Cu Cu Cu Cu Cu Cu Cu Cu Cu Cu Cu Cu Cu Cu Cu Cu Cu Cu Cu Cu Cu Cu Cu Cu Cu Cu Ti Al Al Al Ti Al Al Al Ti Al Al Al Ti Al Al Al Ti Al Al Al Ti Al Al Al Ti Al Al Al Ti Al Al Al Ti Al Al Al Ti Al Al Al Ti Al Al Al Ti Al Al Al", "substrate_atoms": 60, "positions_from_the_learned_potential_A": [[1.27, 1.78, 6.97], [0.0, 10.71, 8.11], [1.27, 1.78, 9.4], [0.0, 10.71, 10.64], [1.26, 1.78, 11.88], [5.04, 10.71, 13.13], [1.26, 1.76, 14.38], [5.04, 0.0, 15.66], [1.25, 1.79, 16.95], [0.0, 10.7, 18.13], [1.27, 5.35, 6.97], [0.0, 3.57, 8.11], [1.27, 5.35, 9.4], [0.0, 3.57, 10.64], [1.26, 5.35, 11.88], [5.04, 3.55, 13.13], [1.26, 5.35, 14.33], [5.04, 3.54, 15.6], [1.25, 5.35, 16.77], [5.03, 3.67, 18.06], [1.27, 8.92, 6.97], [0.0, 7.14, 8.11], [1.27, 8.92, 9.4], [0.0, 7.14, 10.64], [1.26, 8.92, 11.88], [5.05, 7.15, 13.12], [1.26, 8.95, 14.39], [5.04, 7.17, 15.6], [1.26, 8.91, 16.95], [5.03, 7.05, 18.05], [3.79, 1.78, 6.97], [2.53, 10.71, 8.11], [3.79, 1.78, 9.4], [2.53, 10.71, 10.64], [3.79, 1.78, 11.88], [2.52, 0.0, 13.13], [3.78, 1.76, 14.39], [2.52, 0.0, 15.66], [3.78, 1.79, 16.96], [2.53, 10.7, 18.17], [3.79, 5.35, 6.97], [2.53, 3.57, 8.11], [3.79, 5.35, 9.4], [2.53, 3.57, 10.64], [3.79, 5.35, 11.88], [2.52, 3.55, 13.12], [3.78, 5.35, 14.35], [2.51, 3.53, 15.58], [3.76, 5.34, 16.79], [2.49, 3.64, 18.03], [3.79, 8.92, 6.97], [2.53, 7.14, 8.11], [3.79, 8.92, 9.4], [2.53, 7.14, 10.64], [3.79, 8.92, 11.88], [2.52, 7.15, 13.12], [3.78, 8.95, 14.38], [2.52, 7.17, 15.58], [3.78, 8.92, 16.93], [2.51, 7.07, 18.01], [1.62, 5.47, 31.32], [1.43, 8.14, 31.43], [4.07, 6.77, 31.38], [4.07, 4.16, 31.38], [3.03, 8.14, 29.13], [3.06, 5.46, 29.07], [0.51, 4.12, 29.1], [0.51, 6.8, 29.1], [4.48, 5.46, 26.82], [4.48, 8.14, 26.82], [1.96, 6.8, 26.82], [1.96, 4.13, 26.82], [0.87, 8.14, 24.53], [0.87, 5.46, 24.53], [3.4, 4.12, 24.53], [3.4, 6.8, 24.53], [2.34, 5.46, 22.21], [2.31, 8.15, 22.28], [4.82, 6.8, 22.25], [4.82, 4.13, 22.26], [3.72, 8.18, 20.0], [3.76, 5.43, 19.63], [1.26, 4.12, 20.1], [1.26, 6.82, 20.1], [1.62, 0.11, 31.32], [1.43, 2.79, 31.43], [4.07, 1.42, 31.38], [4.07, 9.52, 31.38], [3.03, 2.79, 29.13], [3.06, 0.11, 29.07], [0.51, 9.48, 29.1], [0.51, 1.45, 29.1], [4.48, 0.11, 26.82], [4.48, 2.79, 26.82], [1.96, 1.45, 26.82], [1.96, 9.48, 26.82], [0.87, 2.79, 24.53], [0.87, 0.11, 24.53], [3.4, 9.48, 24.53], [3.4, 1.45, 24.53], [2.32, 0.12, 22.28], [2.3, 2.79, 22.28], [4.87, 1.47, 22.26], [4.86, 9.47, 22.27], [3.72, 2.75, 20.06], [3.88, 0.12, 20.18], [1.24, 9.43, 19.92], [1.23, 1.52, 19.78]], "relaxed_positions_A": [[1.27, 1.78, 6.97], [0.0, 10.71, 8.11], [1.27, 1.78, 9.4], [0.0, 10.71, 10.64], [1.26, 1.78, 11.88], [5.05, 10.71, 13.14], [1.26, 1.77, 14.41], [5.04, 0.0, 15.67], [1.26, 1.79, 16.99], [0.0, 10.7, 18.16], [1.27, 5.35, 6.97], [0.0, 3.57, 8.11], [1.27, 5.35, 9.4], [0.0, 3.57, 10.64], [1.26, 5.35, 11.88], [5.04, 3.56, 13.14], [1.26, 5.35, 14.36], [5.05, 3.54, 15.64], [1.25, 5.36, 16.81], [5.03, 3.66, 18.12], [1.27, 8.92, 6.97], [0.0, 7.14, 8.11], [1.27, 8.92, 9.4], [0.0, 7.14, 10.64], [1.26, 8.92, 11.88], [5.04, 7.15, 13.14], [1.26, 8.94, 14.41], [5.04, 7.17, 15.64], [1.26, 8.92, 16.99], [5.03, 7.06, 18.11], [3.79, 1.78, 6.97], [2.53, 10.71, 8.11], [3.79, 1.78, 9.4], [2.53, 10.71, 10.64], [3.79, 1.78, 11.88], [2.52, 0.0, 13.15], [3.78, 1.77, 14.41], [2.52, 0.0, 15.69], [3.78, 1.8, 17.0], [2.54, 10.7, 18.21], [3.79, 5.35, 6.97], [2.53, 3.57, 8.11], [3.79, 5.35, 9.4], [2.53, 3.57, 10.64], [3.79, 5.35, 11.88], [2.52, 3.56, 13.13], [3.78, 5.35, 14.38], [2.51, 3.54, 15.62], [3.76, 5.35, 16.85], [2.49, 3.63, 18.09], [3.79, 8.92, 6.97], [2.53, 7.14, 8.11], [3.79, 8.92, 9.4], [2.53, 7.14, 10.64], [3.79, 8.92, 11.88], [2.52, 7.15, 13.13], [3.78, 8.95, 14.4], [2.51, 7.17, 15.62], [3.78, 8.92, 16.98], [2.5, 7.09, 18.07], [1.63, 5.46, 31.41], [1.44, 8.14, 31.52], [4.08, 6.77, 31.47], [4.08, 4.16, 31.47], [3.04, 8.14, 29.22], [3.07, 5.46, 29.16], [0.52, 4.12, 29.19], [0.52, 6.8, 29.19], [4.49, 5.46, 26.91], [4.49, 8.13, 26.91], [1.97, 6.79, 26.91], [1.97, 4.12, 26.91], [0.88, 8.13, 24.62], [0.88, 5.46, 24.62], [3.41, 4.12, 24.62], [3.41, 6.8, 24.62], [2.34, 5.46, 22.28], [2.33, 8.14, 22.35], [4.82, 6.78, 22.34], [4.82, 4.14, 22.35], [3.73, 8.17, 20.05], [3.75, 5.43, 19.69], [1.25, 4.11, 20.18], [1.26, 6.81, 20.17], [1.63, 0.11, 31.41], [1.44, 2.79, 31.52], [4.08, 1.41, 31.47], [4.08, 9.51, 31.47], [3.04, 2.78, 29.22], [3.07, 0.1, 29.16], [0.52, 9.47, 29.19], [0.52, 1.44, 29.19], [4.49, 0.1, 26.91], [4.49, 2.78, 26.91], [1.97, 1.44, 26.91], [1.97, 9.48, 26.91], [0.88, 2.78, 24.62], [0.88, 0.1, 24.62], [3.41, 9.47, 24.62], [3.41, 1.44, 24.62], [2.32, 0.11, 22.33], [2.32, 2.78, 22.36], [4.88, 1.46, 22.33], [4.87, 9.46, 22.34], [3.73, 2.74, 20.12], [3.91, 0.11, 20.22], [1.25, 9.4, 19.93], [1.24, 1.52, 19.81]], "largest_force_eV_per_A": 0.014}, "run_times": ["structure search with the learned potential PET-MAD and D3 (108 atoms): 131 s on 16 vCPUs (AMD EPYC).", "r²SCAN+rVV10 relaxation of a slab in our DFT code, 3 runs (48 to 108 atoms): 54 to 241 s each on 16 vCPUs (AMD EPYC).", "r²SCAN+rVV10 single point of a slab in our DFT code, 3 runs (48 to 108 atoms): 15 to 213 s each on 16 vCPUs (AMD EPYC)."]}